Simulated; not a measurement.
{"formula": "Pr2O3", "space_group": "Ia-3", "property": "dielectric response", "method": {"name": "r²SCAN perturbation theory, at 0 K", "program": "our DFT code", "known_error": "In our tests against measurements, in r²SCAN, electronic permittivities of main-group and closed-shell compounds were typically 4% too high (65 crystals), and static ones under 20 were 4% off (85, mostly measured at room temperature); in oxides with 4f in the core, three electronic ones were within 7% and four static ones under 30 were 1 to 22% off."}, "notes": ["The indices and the reflectance, at normal incidence, hold well below the gap and above the vibrations, and the polarisability is by Clausius and Mossotti's relation.", "Tensors have x along a and y in the plane of a and b, and a Born tensor is that of the atom at its site's listed position, with a row for each direction of the field. An element's sites are numbered in the structure's order.", "The listed frequencies are harmonic, at Γ and transverse, with each degenerate set given once. Stability away from Γ wasn't calculated.", "The remaining notes are on the crystal's structure and ground state.", "Pr is calculated as trivalent, with its 4f electrons held in the core, so their moment and levels are left out. Its PAW file is pslibrary's, regenerated with an added f projector that was set by agreement with VASP.", "Pr's filled 4f level can really lie above the anions' bands, and narrow the gap greatly.", "The gap in r²SCAN is usually too narrow, unless a real 4f level lies inside it."], "structure": {"cell": {"a": 11.264}, "sites": [["Pr", "8a", 0, 0, 0], ["Pr", "24d", 0.2804, 0, 0.25], ["O", "48e", 0.1007, 0.1406, 0.6284]], "relaxed_in": "r²SCAN", "starting_structure": "a calculated one from the Materials Project"}, "values": {"static_permittivity": 14.6, "electronic_permittivity": 4.01, "ionic_permittivity": 10.6, "refractive_index": 2.0, "principal_refractive_indices": [2.001, 2.001, 2.001], "birefringence": 0.0, "reflectance_below_the_gap": 0.111, "electronic_polarisability_Å3_per_formula_unit": 10.7, "static_permittivity_tensor": [[14.6, 0, 0], [0, 14.6, 0], [0, 0, 14.6]], "electronic_permittivity_tensor": [[4.01, 0, 0], [0, 4.01, 0], [0, 0, 4.01]], "born_charges_e": [{"site": "Pr1", "mean": 4.05, "tensor": [[4.05, -0.55, -0.53], [-0.53, 4.05, -0.55], [-0.55, -0.53, 4.05]]}, {"site": "Pr2", "mean": 3.83, "tensor": [[3.63, 0, 0], [0, 3.76, 0.37], [0, 0.4, 4.11]]}, {"site": "O", "mean": -2.59, "tensor": [[-2.51, -0.02, 0.27], [0.03, -2.41, -0.27], [0.23, -0.17, -2.85]]}], "infrared_active_frequencies_cm-1": [83, 114, 124, 131, 145, 182, 222, 249, 277, 291, 306, 322, 354, 400, 420, 511], "permittivity_that_each_adds": [0.08, 0.0, 0.06, 0.13, 0.02, 0.07, 0.0, 5.52, 0.76, 0.63, 0.33, 2.43, 0.35, 0.07, 0.02, 0.09], "other_optical_frequencies_cm-1": [77, 92, 94, 98, 118, 137, 147, 172, 178, 183, 184, 266, 280, 283, 294, 302, 319, 329, 345, 352, 353, 355, 371, 389, 396, 415, 461, 491, 518, 526, 535, 539], "highest_polar_longitudinal_frequency_cm-1": 559}, "measured": ["Measured on Pr2O3 (P-3m1): highest zone-centre phonon 413 cm⁻¹ (single crystal, Raman spectroscopy).", "Measured on Pr2O3 (phase not stated): static permittivity 30 (gate dielectric).", "Measured on Pr2O3 (phase not stated): static permittivity 30 (approximate value, crystalline)."], "ground_state": {"method": "r²SCAN", "program": "our DFT code", "energy_above_hull_meV_per_atom": 0, "magnetic_order_without_4f_moments": "none"}, "notes_on_the_results": {"notes": ["Of the 10.6 that the ions add to the mean permittivity, 5.52 comes from the vibration at 249 cm⁻¹ (kinetic energy 87% O and 13% Pr) and 2.43 from that at 322 cm⁻¹ (93% O). The lowest vibration that adds 0.1 or more is at 131 cm⁻¹ (98% Pr), and adds 0.13. The polar vibrations' mean frequency, weighted by what each adds and taken over inverse squares, is 263 cm⁻¹. That leaves out those under 124 cm⁻¹, which together add only 0.08.", "The lowest optical vibration's kinetic energy is 95% Pr, and the highest one's 97% O.", "The structure's symmetry forbids piezoelectricity."]}, "run_times": {"this_property": ["Our DFT code, r²SCAN DFPT Γ-point phonons, permittivity and Born charges with their ground state (40 atoms, 3×3×3 k-mesh): 14 min on 16 vCPUs (AMD EPYC)."]}}